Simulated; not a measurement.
{"formula": "MnFe2(PO4)2·2H2O", "space_group": "P-1", "property": "refractive index and optical absorption", "method": {"name": "r²SCAN+U by independent particles, moved to HSE06's gap, without excitons, local fields, phonons or spin–orbit coupling", "program": "dft", "known_error": "We have no test on magnets, and in our tests on 54 other crystals with direct gaps over 1.2 eV, it missed the refractive index measured below the gap by 3% on average."}, "notes": ["In a magnet one shift for all transitions is crude, and those within an ion's own shell, which colour many such crystals, are missing.", "The onsets share the error of HSE06's gap. In our tests on 44 magnetic insulators of 3d metals, HSE06 missed the measured gap, mostly an edge of absorption, by 0.7 eV on average, and was usually too wide.", "The remaining notes are on the crystal's structure and ground state.", "In our tests on oxides, the gap in r²SCAN with a U missed measured ones by 0.5 eV on average, and was about as often too wide as too narrow.", "r²SCAN+U can choose the wrong magnetic order, or give one to a crystal that really has none."], "structure": {"cell": {"a": 5.475, "b": 5.63, "c": 6.249, "alpha": 99.87, "beta": 94.83, "gamma": 109.43}, "sites": [["Mn", "1a", 0, 0, 0], ["Fe", "2i", 0.3902, 0.728, 0.7693], ["H", "2i", 0.0355, 0.8074, 0.5454], ["H", "2i", 0.2653, 0.0776, 0.6259], ["P", "2i", 0.2547, 0.6257, 0.2451], ["O", "2i", 0.0212, 0.4163, 0.7009], ["O", "2i", 0.1326, 0.9399, 0.6788], ["O", "2i", 0.2836, 0.3724, 0.1281], ["O", "2i", 0.3145, 0.8277, 0.0929], ["O", "2i", 0.4631, 0.7346, 0.4526]], "relaxed_in": "r²SCAN+U (U = 1.7 eV on Mn and 2.5 eV on Fe)", "starting_structure": "a calculated one from the Open Quantum Materials Database"}, "values": {"refractive_index_at_long_wavelengths": 1.73, "electronic_permittivity": 2.99, "refractive_index_at_589_nm": 1.75, "refractive_index_at_589_nm_by_polarisation": {"at 32° from b": 1.73, "at 43° from a": 1.75, "at 61° from b": 1.76}, "birefringence_at_long_wavelengths": 0.026, "birefringence_at_589_nm": 0.026, "abbe_number": 56, "onset_of_direct_absorption_at_1_per_μm_eV": 4.74, "onset_above_band_gap_eV": 0.7, "onset_of_direct_absorption_at_10_per_μm_eV": 6.46, "direct_absorption_at_589_nm_per_μm": 0, "efficiency_of_an_ideal_solar_cell_0.5_μm_thick_by_direct_absorption_percent": 0.0}, "ground_state": {"method": "r²SCAN+U", "program": "dft", "energy_above_hull_meV_per_atom": 25, "magnetic_order": "antiferromagnetic"}, "notes_on_the_results": {"notes": ["Every transition is moved up by 0.70 eV, which makes the least direct gap 4.10 eV, as in HSE06. The band gap in HSE06 is 4.04 eV, and without phonons nothing is absorbed between the two.", "The transition across r²SCAN+U's least direct gap is weak: its Kane energy 2|p|²/m is 0.01 eV, as a mean over polarisations. No transition at that point up to 3.0 eV higher has a mean Kane energy of 1 eV.", "Direct absorption that is under 1 per μm, but can still matter in a thick piece, begins at the least direct gap of 4.10 eV.", "Some polarisation reaches 1 per μm at 4.14 eV, and each has done so by 4.82 eV. But they don't all reach it at once until 5.80 eV."]}, "run_times": {"this_property": ["HSE06 single point with band energies (38 atoms, 18 k-points, bands at 7 k-points, spin-polarised): 90 s on 16 vCPUs (Intel Xeon).", "r²SCAN+U single point with independent-particle optics (38 atoms, 120 k-points, 60-point k-mesh for the optics, 240 bands, k·p interpolation between the k-points, spin-polarised): 2.2 min on 16 vCPUs (Intel Xeon).", "r²SCAN+U single point with independent-particle optics (38 atoms, 120 k-points, 1 k-point for the optics, 83 empty bands, spin-polarised): 67 s on 16 vCPUs (AMD EPYC).", "Together these used 77 vCPU-minutes."]}}